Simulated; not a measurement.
{"formula": "NbW4Si10", "space_group": "I4/mmm", "property": "orbital make-up of the electronic states", "method": {"name": "r²SCAN, with Löwdin's projections of the states", "program": "our DFT code", "known_error": "In our tests on 61 crystals, our DFT code and VASP agreed within 0.05 eV on a centre and 1 point on a share nine times in ten, but another choice of orbitals often changes a share by 10 to 60% of itself, and typically moves a centre by 0.1 eV, or by 0.3 for an early metal's d and 0.7 for a metal's p."}, "notes": ["Our DFT code projects the states on free atoms' orbitals, made orthogonal by Löwdin's method, and our own script averages over energy, so counts and shares are approximate.", "A shell's centre is the mean energy of the middle 80% of its filled states, over all its element's atoms, and its marks are the means around their 10% and 90% points. Its count includes its share of the bonds, so a formally empty shell has one too.", "Energies are from the Fermi level, and states are counted down to −17 eV. A shell may have gaps between its marks, so its centre is a mean and needn't be a level. Weight in a distant band can pull a mark far out, and the centre too.", "Densities of states are of both spins, and are converged to about 5%, except beside narrow peaks and in dips. Those at the Fermi level are averaged over about 0.1 eV, so beside a steep edge they take in its tail.", "The rest of the states lies in shells that aren't named, such as most elements' outer s, or in no orbital, as between the atoms. Most metals' empty p shells aren't projected on, so their neighbours' counts and shares take in part of that weight.", "These states are calculated without spin–orbit coupling, which would split W 5d."], "structure": {"cell": {"a": 3.219, "c": 39.461}, "sites": [["Nb", "2a", 0, 0, 0], ["W", "4e", 0, 0, 0.2006], ["W", "4e", 0, 0, 0.3982], ["Si", "4e", 0, 0, 0.0683], ["Si", "4e", 0, 0, 0.1341], ["Si", "4e", 0, 0, 0.2668], ["Si", "4e", 0, 0, 0.3322], ["Si", "4e", 0, 0, 0.4652]], "relaxed_in": "r²SCAN", "starting_structure": "a calculated one, made by putting other elements into a structure from the Materials Project or the Crystallography Open Database and relaxing it with the learned potential PET-OMat"}, "values": {"filled_shells": {"Nb 4d": {"electrons_per_atom": 4.7, "centre_eV": -2.72, "lower_mark_eV": -7.5, "upper_mark_eV": -0.8}, "W 5d": {"electrons_per_atom": 5.4, "centre_eV": -3.23, "lower_mark_eV": -7.8, "upper_mark_eV": -1.0}, "Si 3p": {"electrons_per_atom": 2.7, "centre_eV": -4.78, "lower_mark_eV": -10.1, "upper_mark_eV": -1.7}}, "states_at_the_fermi_level_per_eV_per_atom": 0.15, "mean_states_per_eV_per_atom_in_ranges_from_the_fermi_level": {"−1.5 to 0 eV": 0.29, "−0.3 to 0 eV": 0.18, "0 to 0.3 eV": 0.15, "0 to 1.5 eV": 0.18}, "shares_at_the_fermi_level_percent": {"W 5d": 47, "Nb 4d": 28, "Si 3p": 20, "the rest": 5}, "states_at_the_fermi_level_per_eV_per_atom_of_its_element": {"Nb 4d": 0.65, "W 5d": 0.27, "Si 3p": 0.045}}, "ground_state": {"method": "r²SCAN", "program": "our DFT code", "energy_above_hull_meV_per_atom": 20, "magnetic_order": "none"}, "notes_on_the_results": {"notes": ["Within 1.5 eV of the Fermi level the density of states, per eV and atom and averaged over about 0.1 eV, is highest (0.62) at the lower end of that range. Within 1.5 eV of the Fermi level it is lowest (0.12) at +0.35 eV."]}, "run_times": {"this_property": ["Our DFT code, r²SCAN single point with density of states (15 atoms, 11×11×11 k-mesh, 20×20×20 k-mesh for the density of states): 67 s on 16 vCPUs (AMD EPYC)."]}}